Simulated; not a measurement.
{"formula": "LiClO4·3H2O", "space_group": "P6_3mc", "property": "surface energy and band edges", "of": {"face": "(2 0 -2 1)", "terminations": ["2 H, with 2 O at 0.27 Å, 2 O (out of LiO4) at 0.83 Å, 2 H (out of O2H2) at 1.03 Å, ClH2 at 1.13 Å, O (out of OH2) at 1.54 Å and O at 1.88 Å beneath it as cut", "2 H (out of OH2), with O at 0.19 Å, 2 O (out of O2H2) at 0.64 Å, LiO2 (out of LiO4) at 0.79 Å, ClH2 at 1.00 Å, 2 H at 1.13 Å, O at 1.51 Å and Li at 2.18 Å beneath it as cut"]}, "method": {"name": "r²SCAN+rVV10 on a slab", "program": "dft"}, "notes": ["The cut isn't flat, but goes round some atoms.", "The slab's two sides differ, so its energy and stress are their means, and any pair of numbers is in the order of the terminations.", "The slab is bare and stoichiometric. A learned potential (PET-OMat) chose its cut.", "The remaining notes are on the crystal's structure and ground state.", "The gap in r²SCAN+rVV10 is typically 20 to 30% too narrow, by our tests."], "caution": "Some of these results are doubtful; see the notes after them.", "structure": {"cell": {"a": 7.566, "c": 5.254}, "sites": [["Li", "2a", 0, 0, 0], ["H", "12d", 0.0653, 0.3345, 0.2561], ["Cl", "2b", "1/3", "2/3", 0.7268], ["O", "2b", "1/3", "2/3", 0.4525], ["O", "6c", 0.1227, 0.8773, 0.2499], ["O", "6c", 0.4375, 0.5625, 0.8218]], "relaxed_in": "r²SCAN+rVV10", "starting_structure": "a measured one from the Crystallography Open Database", "slab": {"atoms": 180, "thickness_A": 16.7, "surface_cell": {"a": 7.57, "b": 12.95, "gamma": 73.0}}}, "values": {"mean_surface_energy_J_per_m2": null, "ionisation_energy_eV": null, "electron_affinity_eV": null}, "ground_state": {"method": "r²SCAN+rVV10", "program": "dft", "energy_above_hull_meV_per_atom": 9, "magnetic_order": "none"}, "notes_on_the_results": {"notes": ["Those differ slightly, which adds to the error of any difference between the runs, and can by itself fail a check.", "As cut, the slab has an electric field inside, from a polar cut or from charge that passes between its sides, and it wasn't relaxed. Another termination of this face needn't have one. Such a field tilts a slab's levels, and makes its energy depend on its thickness. So its figures are unreliable, and none is given as a value.", "The cut breaks 3.2 Li–O (2.08 Å) bonds per nm², besides 8.5 H···O (1.98 Å) hydrogen bonds, for the two new faces together.", "The remaining notes are on the crystal's structure and ground state.", "Its volume ends 7% smaller than in the measured structure from which it began. The calculation leaves out thermal and zero-point expansion."], "on_the_method": {"known_error": "None applies, since it gives no value."}}, "run_times": {"this_property": ["The learned potential PET-OMat, first guess at the structure, which DFT may not use (30 atoms): 11 s on 4 vCPUs (AMD EPYC).", "The learned potential PET-OMat, screening and relaxations of candidate slabs, 6 runs: from 3.1 min (at most 128 atoms, 1 face) to 9.7 min (at most 200 atoms, 5 faces) on 16 vCPUs (AMD EPYC), summing to 35 min.", "r²SCAN+rVV10 relaxation in a fixed cell, 6 runs (cell with vacuum): from 25 s (60 atoms, 12 k-points, 7 steps) to 69 s (90 atoms, 8 k-points, 13 steps) on 16 vCPUs (Intel Xeon), summing to 4.6 min.", "r²SCAN+rVV10 single point, 15 runs: from 14 s (90 atoms, 3 k-points, cell with vacuum) to 4.5 min (150 atoms, 64 k-points, cell with vacuum) on 16 vCPUs, summing to 16 min.", "r²SCAN+rVV10 single point, 7 runs: from 12 s (30 atoms, 45 k-points) to 36 s (60 atoms, 6 k-points, cell with vacuum) on 4 vCPUs (Intel Xeon), summing to 3.3 min.", "r²SCAN+rVV10 single point with band energies, 3 runs (cell with vacuum): from 42 s (90 atoms, 12 k-points, bands at 22 k-points) to 88 s (150 atoms, 8 k-points, bands at 18 k-points) on 16 vCPUs, summing to 3.4 min.", "r²SCAN+rVV10 single point with band energies (30 atoms, 36 k-points, bands at 1 k-point): 14 s on 4 vCPUs (Intel Xeon).", "HSE06 single point, 4 runs: from 11 s (30 atoms, 36 k-points) to 68 s (90 atoms, 3 k-points, cell with vacuum) on 16 vCPUs, summing to 2.6 min.", "r²SCAN+rVV10 single point, 2 runs (150 atoms, cell with vacuum): 5.4 min (9 k-points) and 21 min (64 k-points) on 16 vCPUs (Intel Xeon).", "Together these used 24 vCPU-hours.", "These runs were for 8 cuts of its faces together."]}}